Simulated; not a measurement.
{"formula": "NaHgAuS2", "space_group": "Pccm", "property": "relaxed structure and formation energy", "method": {"name": "r²SCAN+rVV10", "program": "dft"}, "notes": ["A learned potential took the relaxation's first steps, and DFT finished it. No distortion of lower symmetry was looked for, except any that an order of spins or orbitals brings, so the crystal may be unstable against one.", "The values with spin–orbit coupling rest on a further run, with no atom moved. All the others leave it out.", "The hull is built from a list of measured and predicted phases of these elements, in the same method. Most of those were relaxed by a learned potential and then loosely by DFT, which in a few left the potential's cell as it was.", "In our tests the cohesive energies of 22 transition metals missed by 0.4 eV per atom on average, and a compound carries its elements' errors in proportion.", "Our list of phases has no other structure of this formula, so none was compared.", "The gap in r²SCAN+rVV10 is typically 20 to 30% too narrow, by our tests."], "values": {"formation_energy_eV_per_atom": -0.494, "energy_above_hull_meV_per_atom": 51, "cohesive_energy_eV_per_atom": 2.86, "band_gap_eV": 1.9, "gap_is_direct": false, "least_direct_gap_eV": 2.13, "density_g_per_cm3": 6.91, "volume_Å3_per_atom": 23.3, "magnetic_order": "none", "formation_energy_with_spin_orbit_eV_per_atom": -0.489, "band_gap_with_spin_orbit_eV": 1.83, "least_direct_gap_with_spin_orbit_eV": 2.11, "dimensions_of_bonding": 3, "is_polar": false, "nearest_neighbours_Å": {"Au–S": 2.31, "Hg–S": 2.61, "Na–S": 2.84}, "neighbours": {"Na": "4 S at 2.84 Å [NaS₄, with angles of 99, 102 and 130°]", "Hg": "4 S at 2.61 Å [HgS₄ tetrahedron, angles 93 to 121°]", "Au": "2 S at 2.31 Å (180° apart)", "S": "1 Au at 2.31 Å, 2 Hg at 2.61 Å and 2 Na at 2.84 Å"}, "shortest_distances_of_other_pairs_Å": {"Na–Au": 3.15, "Na–Na": 3.59, "Hg–Hg": 3.59, "Au–Au": 3.59, "Hg–Au": 3.62}, "lowest_mixture_of_other_formulas": [{"formula": "NaAuS", "space_group": "Ccce", "share_of_atoms": 0.6, "formation_energy_eV_per_atom": -0.747, "structure_is_from": "the Materials Project"}, {"formula": "HgS", "space_group": "P3_221", "share_of_atoms": 0.4, "formation_energy_eV_per_atom": -0.242, "structure_is_from": "the Materials Project"}], "energy_above_that_mixture_meV_per_atom": 51}, "structure": {"cell": {"a": 5.167, "b": 6.275, "c": 7.188}, "sites": [["Na", "2e", 0, 0, 0.25], ["Hg", "2h", 0.5, 0.5, 0.25], ["Au", "2d", 0.5, 0, 0], ["S", "4q", 0.2321, 0.2944, 0]], "relaxed_in": "r²SCAN+rVV10", "before_relaxation": {"source": "a calculated one from the Alexandria database", "space_group": "Pccm", "cell": {"a": 5.392, "b": 6.397, "c": 7.342}, "sites": [["Na", "2e", 0, 0, 0.25], ["Hg", "2h", 0.5, 0.5, 0.25], ["Au", "2d", 0.5, 0, 0], ["S", "4q", 0.2451, 0.2929, 0]]}}, "notes_on_the_results": {"notes": ["Through its 4 S, Na shares edges with 2 Na, and corners with 8 Hg. Through its 4 S, Hg shares edges with 2 Hg, and corners with 8 Na. That count leaves out Au.", "The formation energy is relative to bcc Na, solid Hg, fcc Au and orthorhombic S₈.", "No moments survive from a start with parallel spins.", "The band gap is indirect, from the zone-boundary point k = (0.5, 0.5, 0) to Γ. The least direct gap lies at a point near k = (0.5, 0.5, 0.42). Here k is in the reciprocal axes of the conventional cell."], "on_the_method": {"known_error": "On compounds with a large volume per atom in our tests, it missed measured formation enthalpies by 0.06 eV per atom and volumes by 1.7% on average. Its competing phases and elements may have used any of our builds. Put on one zero, their energies agreed within 0.13 meV per atom in nine of ten, but about one magnetic run in fifty ended in another state."}}, "run_times": {"relaxation_and_ground_state": ["The learned potential PET-MAD, first guess at the structure, which DFT may not use (10 atoms): 16 s on 4 vCPUs (Intel Xeon).", "r²SCAN+rVV10 single point, 3 runs (10 atoms): from 8 s (24 k-points) to 24 s (160 k-points) on 4 vCPUs (Intel Xeon), summing to 50 s.", "r²SCAN+rVV10 relaxation (10 atoms, 48 k-points, 6 steps): 20 s on 4 vCPUs (Intel Xeon).", "r²SCAN+rVV10 single point with band energies (10 atoms, 48 k-points, bands at 73 k-points): 10 s on 16 vCPUs (Intel Xeon).", "r²SCAN+rVV10 single point with band energies, 2 runs (10 atoms, 48 k-points): 13 s (bands at 17 k-points) and 18 s (bands at 32 k-points) on 4 vCPUs (Intel Xeon).", "r²SCAN+rVV10+SOC single point with band energies (10 atoms, 24 k-points, bands at 14 k-points): 7 s on 16 vCPUs (Intel Xeon).", "Together these used 12 vCPU-minutes."]}}